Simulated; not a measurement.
{"formula": "La2MgNiO6", "space_group": "R-3", "property": "point defect", "of": {"defect": "Al on Mg's site"}, "method": {"name": "r²SCAN supercell at one k-point, searched from several starting structures in PBEsol, corrected for its size, and set against HSE06's band edges", "program": "VASP 6.6.1, with our DFT code for the band edges and the permittivity, and pydefect 0.10.1 for the correction"}, "notes": ["Charges from +1 to −1 were calculated, in a supercell of 80 atoms whose images lie 10.8 Å apart. There, at one mean-value k-point, away from Γ, VASP relaxed ten defect structures with PBEsol, and then, with r²SCAN, the best at each charge that the defect held. A relaxation stops, often at its first step in the second functional, once it is predicted to gain under 4 meV more in the first or 8 meV in the second, and that gain is counted. One that runs out of steps may have up to 50 meV left. The size correction (after Kumagai and Oba) uses a static permittivity of 22 to 27 by axis.", "Only the nearest neighbours are listed, so longer bonds may be left out. The host's Ni may turn high-spin beside a defect, which wasn't sought, so lower states may have been missed. In such a compound of Ni, HSE06's gap may be too wide as well as too narrow, and the levels' depths err with it. The edges' error also passes into the formation energies of charged states, and of those with a shallow or localised carrier.", "The remaining notes are on the crystal's structure and ground state.", "The gap in r²SCAN is typically 20 to 30% too narrow, by our tests."], "caution": "Some of these results are doubtful; see the notes after them.", "values": {"host_band_gap_eV": 2.67, "stable_charges": [1, 0], "further_charges_may_be_stable": true, "transition_levels": [{"charges": "+1/0", "above_valence_band_eV": 2.08, "below_conduction_band_eV": 0.59, "kind": "electron localised at the defect"}], "formation_energy_with_fermi_level_at_valence_band_top_eV": {"+1": -1.14, "0": 0.94}, "formation_energy_with_fermi_level_in_mid_gap_eV": 0.2, "growth_for_these_energies": {"favours_the_defect": "most", "chemical_potentials_from_elements_at_0_K_eV": {"Al": -7.23, "Mg": -4.96}, "in_equilibrium_with": ["solid LaNiO₃ from the Materials Project", "solid LaAlO₃ from the Materials Project"]}, "unpaired_electrons": {"+1": 0, "0": 1}, "capture_of_a_carrier": {"charge_before": 0, "captures": "hole", "zero_phonon_line_eV": 2.08, "relaxation_energy_eV": 0.57, "mean_phonon_energy_meV": 60, "huang_rhys_factor": 9.5, "classical_barrier_to_nonradiative_capture_eV": 0.99, "emission_peak_if_radiative_eV": 1.51, "emission_width_at_300_K_eV": 0.48}}, "structure": {"cell": {"a": 5.474, "c": 13.174}, "sites": [["La", "6c", 0, 0, 0.2508], ["Mg", "3a", 0, 0, 0], ["Ni", "3b", 0, 0, 0.5], ["O", "18f", 0.0152, 0.4572, 0.2475]], "relaxed_in": "r²SCAN", "starting_structure": "a calculated one from the Materials Project"}, "ground_state": {"method": "r²SCAN", "program": "our DFT code", "energy_above_hull_meV_per_atom": 0, "magnetic_order": "none"}, "notes_on_the_results": {"notes": ["Aligned by the mean electrostatic potential, HSE06's valence-band top lies 0.65 eV below r²SCAN's, and its conduction-band bottom 0.47 eV above r²SCAN's, whose gap is 1.55 eV with the supercell's settings. Unless it is said below, a deep level stays put while those edges move, so its depth changes by that edge's shift.", "At the level (+1/0) the electron is localised on a single Ni (one with 6 O neighbours). Its energy is taken from the orbital that it fills, in the distorted cell with that orbital empty, since r²SCAN would spread it out, and moves with the conduction-band bottom from r²SCAN to HSE06. It isn't known whether the defect can turn negative, since no starting structure put a second electron into the first one's distortion.", "At a charge of +1, it has 6 O at 1.92 Å, where Mg had 6 O at 2.02 Å. At a charge of 0 the defect has the localised electron. 50% of its orbital is on one Ni, with 22% in all on two O nearby. The Ni's 6 bonds to O, of 1.86 to 1.95 Å, lengthen by between 0.01 and 0.12 Å.", "At a charge of 0 the defect can capture a hole from the valence-band top, which frees 2.08 eV. The atoms then move, by 2.0 amu^½ Å in mass-weighted distance, and give 0.57 eV to phonons, so the emission peaks at 1.51 eV. Of that relaxation, 0.22 eV is the correction for the cell's size, mostly for the ions' polarisation beyond it. The motion and its forces are only those within the cell. By the forces that set off that motion, the phonons' mean energy is 60 meV, and so the Huang–Rhys factor is 9.5. That makes the band 0.44 eV wide at half its height in the cold, and 0.48 eV at 300 K. The two states' parabolas cross 0.99 eV up, which is the classical barrier to capture without light. Any error in HSE06's gap passes into these energies. Stiff modes rule the phonons' mean energy, so the Huang–Rhys factor is a lower bound. In our tests in GaN, this method's emission peaks were 0.15 to 0.9 eV too low.", "At a charge of −1 the extra electrons spread widely from each of the search's usual starting structures that settled in PBEsol, whose conduction band lies too low. So four distorted starting structures were relaxed again at a k-point where that band lies 0.14 eV higher. None gave a settled structure with those electrons localised in the gap. A DX centre isn't ruled out.", "By this method an electron also traps itself in the perfect crystal, by 0.24 eV, so no more than the rest of its depth binds it to the defect.", "O₂ is taken as no richer than at 1000 K and 1 bar, and all else is at 0 K. With the Fermi level less than 1.14 eV above the valence-band top its energy is below zero, so it would form until it had pushed the Fermi level back."], "on_the_method": {"known_error": "Twenty donors' levels were 0.15 eV from measured ones on average, but the seven deeper than 0.1 eV were 0.4 off and the worst 1.4; formation energies were 0.5 eV off for Schottky and Frenkel pairs, nearly all in halides, and a like calculation of neutral oxygen vacancies was 0.8 eV off."}}, "run_times": {"this_property": ["Our DFT code, r²SCAN single point (10 atoms, 98 k-points): 15 s on 4 vCPUs (Intel Xeon).", "Our DFT code, HSE06 single point with band energies (10 atoms, 98 k-points, bands at 1 k-point): 42 s on 16 vCPUs (Intel Xeon).", "Our DFT code, r²SCAN single point with band energies (10 atoms, 162 k-points, bands at 4 k-points): 8 s on 4 vCPUs (Intel Xeon).", "Our DFT code, r²SCAN DFPT Γ-point phonons, permittivity and Born charges with their ground state (10 atoms, 5×5×5 k-mesh, further k-points of its own for the field's response): 14 s on 16 vCPUs (AMD EPYC).", "pydefect, finite-size charge corrections, 13 runs: 2 to 5 s each on 4 vCPUs (AMD EPYC), summing to 34 s.", "Its runs, timed or not, include those on the perfect crystal, and any on an element, but not those behind its hull of competing phases."]}}